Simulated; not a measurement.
{"formula": "La2Pt4ZnSi3", "space_group": "P-4m2", "property": "electric field gradients and quadrupole couplings", "method": {"name": "r²SCAN", "program": "dft", "known_error": "In our tests on 74 crystals, 83 quadrupole couplings of various elements lay typically 10% from the measured ones, and within 25% four times in five, though small ones can be far off."}, "notes": ["Spin–orbit coupling is left out, which can move the gradients at and beside Pt. In our tests it moved some heavy elements' by next to nothing, and Bi's in Bi₂Se₃ by over half."], "caution": "Some of these results are doubtful; see the notes after them.", "structure": {"cell": {"a": 4.304, "c": 9.98}, "sites": [["La", "2g", 0, 0.5, 0.2548], ["Pt", "1a", 0, 0, 0], ["Pt", "1b", 0.5, 0.5, 0], ["Pt", "2g", 0, 0.5, 0.6305], ["Zn", "1c", 0.5, 0.5, 0.5], ["Si", "1d", 0, 0, 0.5], ["Si", "2g", 0, 0.5, 0.8735]], "relaxed_in": "r²SCAN", "starting_structure": "a calculated one from the Alexandria database"}, "values": {"sites": null}, "ground_state": {"method": "r²SCAN", "program": "dft", "energy_above_hull_meV_per_atom": 0, "magnetic_order": "none"}, "notes_on_the_results": {"notes": ["The gradients are for atoms at rest. Vzz is the tensor's principal value of largest size, in 10²¹ V/m², and η its asymmetry. A site's number counts its element's sites in the structure's order. None is given as a value, since a gradient at Pt didn't settle.", "At Pt1, Vzz = +0.70 along c and η = 0. A coarser mesh of k-points changes it by 22%.", "The gradient at Pt2 didn't settle, since its Vzz of about +0.10 changes by 0.08 on a coarser mesh of k-points.", "At Pt3, Vzz = +27.6 at right angles to c and η = 0.36.", "By Löwdin's projections, Pt1's d orbitals hold 8.98 electrons, and dxy + dx²−y² − (dxz + dyz)/2 − dz² is −0.02, with z along the axis of Vzz; Pt3's d orbitals hold 9.04 electrons, and dxy + dx²−y² − (dxz + dyz)/2 − dz² is −0.07, with z along the axis of Vzz. These counts move charge from anions to cations, so they compare only between sites with like neighbours, and to about 0.03 electron. A positive imbalance makes Vzz more positive, but uneven p orbitals, which aren't counted, often outweigh it.", "Vzz at other sites: La −4.10, Zn +2.46, Si1 −0.94, Si2 −0.77.", "At another element's site that isn't called unsure, a coarser mesh of k-points may change the gradient by up to a quarter, or by 0.04 × 10²¹ V/m² where it is small."]}, "run_times": {"this_property": ["r²SCAN single point with electric field gradients (10 atoms, 2,250 k-points, 800 eV cutoff): 95 s on 16 vCPUs (AMD EPYC).", "r²SCAN single point with electric field gradients (10 atoms, 1,024 k-points, 800 eV cutoff): 2.9 min on 4 vCPUs (AMD EPYC).", "r²SCAN single point (10 atoms, 486 k-points): 37 s on 4 vCPUs (AMD EPYC).", "Together these used 39 vCPU-minutes."]}}